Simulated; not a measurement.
{"property": "capture of carriers at a defect's level", "host": "monoclinic HfO₂", "formula": "HfO2", "space_group": "P2_1/c", "defect": "C on a site of O next to an interstitial F", "symbol": "C_O–F_i", "level": "(-2/-3)", "lies_on": "site 1 of O's 2 kinds (4 Hf at a mean 2.20 Å in the crystal)", "series": ["Capture at the levels of C_O–F_i in monoclinic HfO₂", "Capture at the (-2/-3) level of C_O in monoclinic HfO₂, alone and with a neighbouring defect", "Capture at the (-2/-3) level of F_i in monoclinic HfO₂, alone and with a neighbouring defect"], "method": "Every value is calculated by DFT, and not measured, in our plane-wave PAW DFT code. Each is under its method's name: the screened hybrid HSE06; DD-r²SCAN, which is r²SCAN with a share of 1/ε∞ = 0.22 of unscreened exact exchange; the middle-range hybrid HISS; or plain r²SCAN, whose gap is too narrow. The cell has 144 sites, on r²SCAN's lattice, with one mean-value k-point and smooth cutoffs centred on 510 eV (HSE06 and HISS) and 570 eV (DD-r²SCAN and r²SCAN). Each charge's start came from a search of many sites, shapes and spins in r²SCAN and HSE06, on an earlier build. HSE06 relaxed those starts. To find two states that a downhill path joins, one charge's structure is then given the other charge and relaxed. Each method relaxed both states at those spins, and followed each along the line through the minima, with closed shells kept unpolarised. Lower electronic states were searched for at both minima's structures, and not at the other points. The points take a looser SCF tolerance than the default, which moved a test's energy by under 0.2 meV. Where the carrier leaves its orbital on the defect, the difference of the two curves is extended as a straight line. Levels have Kumagai and Oba's correction (Phys. Rev. B 89, 195205), and count from that method's own band edges. The ions beyond the cell are added, as a second vibration that a point charge displaces, to the relaxation energies, Huang–Rhys factors, light, barriers and cross-sections. Cross-sections follow Alkauskas, Yan and Van de Walle (Phys. Rev. B 90, 075202), on each method's anharmonic curves. All take HSE06's electron–phonon coupling with the bands within 26 meV of the edge, uncorrected for the cell's charge, and a point charge's Sommerfeld factor at HSE06's harmonic mean mass. That analysis is by our own code. There is no spin–orbit coupling, dispersion term, vibrational entropy or narrowing of the gap by vibrations.", "lab_check": {"result": "This kind missed most of the marks that were set before it was compared with measurements. Only its levels passed. The figures are HSE06's, mostly for Si, Ge and GaN, and no gate oxide or silicon nitride was checked.", "levels": "Passed in HSE06 and DD-r²SCAN, and missed in the other two. 55 of 57 were found, and missed by 0.13 eV on average (10% of the gap), and by up to 0.67. DD-r²SCAN's missed by 0.13, HISS's by 0.18 and r²SCAN's by 0.28. Differences within a host missed by 0.14 eV, which is 90% of their mean size, though those over 0.2 eV had the right sign in 93% of pairs. The only three in oxides (Ga₂O₃ and ZnO) were all about 0.4 eV too shallow (34 to 71% of their depth). HSE06's gaps of GaN and AlN are 8% too narrow, and the other hybrids' 5 to 16% too wide. Oxides' gaps may be further off.", "relaxation_energies": "Missed. 20 were too large by 0.17 eV on average (53% of the measured mean), as an offset and not a factor, and the other hybrids' were larger still. In GaN about 0.07 eV of that comes from how the measured ones are defined. Changes within a host were good to 28%, and those over 0.1 eV had the right sign in 96% of pairs. Ten phonon energies were 37% too low, largely as they leave out the ions beyond the cell.", "light": "Missed. All 16 energies were too low, by 0.45 eV on average (17%; DD-r²SCAN's missed by 12% and HISS's by 11%) and by up to 1.3 in ZnO, though changes over 0.2 eV within a host all had the right sign. Ten widths in GaN were within 11% on average, but their order was unreliable.", "cross_sections": "Missed badly. 30 of 44 got a value. The 16 that release under three times their relaxation energy were off by a median factor of 10, and by up to 10⁵. The other 14 were off by a median factor of about 6,000, and by up to 10¹⁰ or more, nearly all too low, as were all 7 at attractive centres.", "barriers": "Missed. The cross-sections' own had a value for only 11, which missed by 0.02 eV on average, or as much as their size. Of the 16 classical barriers on the curves, 8 were under 0.1 eV, and the rest were 0.12 to 2.3 eV. So a high barrier or a small cross-section here doesn't show that the real capture is slow."}, "known_error": "A random sample, of 69 levels of 25 defects, was repeated in HSE06 in a cell about twice as large, at one k-point. In gaps over 2 eV the levels moved by 0.3% of the gap on average, the relaxation energies by 1.5% of their mean and the barriers by 5% of theirs. In narrower gaps those were 1.3%, 7% and 27%, the last mostly in a few cases. Cross-sections typically moved under twofold, but at worst by over 10⁵ (in Ge). By the later, fuller set of those repeats, about one in nine distances between the minima, and one in seven Huang–Rhys factors, moved by 10% or more. Searching 26 crossings in all coordinates changed their barriers by about 20% of their mean, and lowered 5 by over 0.1 eV. In a small cell, VASP's HSE06 repeated 172 sums of the two relaxation energies to 0.3% of their mean in the wider gaps, and to 0.5% in the narrower. In one more it ended in another electronic state, and was 55% higher. A barrier that rests on an extended curve is rough. Searching 61 defects again, with three times the random moves, found a lower state at 7 of their 183 stable charges (4%).", "definitions": "Q is the mass-weighted distance along the straight line from the higher charge's minimum (x = 0) to the lower's (x = 1). A charge's relaxation energy is its energy at the other's structure above its own minimum. Its phonon energy is from the cell's curvature along Q about that minimum, and its Huang–Rhys factor counts the phonons in its relaxation. A barrier on the curves is the least classical energy at which the two states meet, with the carrier at its band's edge. Tunnelling or a crossing off the line can make a real activation energy far lower, and a repulsive centre's field adds to it. Marcus's is (released − λ)²/4λ, for the mean relaxation energy λ, where the two are within twofold. A capture is inverted if it releases more than the final charge's relaxation energy. Light's energies are vertical ones, between the level and that band's edge. They're given where they lie in the gap and both charges keep the carrier on the defect, and don't show that it glows. A width is at half height, for a Gaussian. It takes one vibration along the line for all those in the cell, and so is narrower than they would give wherever soft and stiff ones both take part. A cross-section is for direct capture by many phonons alone, into one final structure, and is the coefficient over √(3kT/m), with the density-of-states mass. It leaves out capture through excited or hydrogen-like states, other vibrations, Auger capture and light, so a real one can be far larger. The carrier is taken to be in its band, though many oxides trap holes by themselves. A host's atom between the sites, with an empty site beside it, has sometimes just swung aside by about 1 Å, with its bonds whole. A small v is a vacancy.", "notes_with_values_in_HSE06_unless_they_name_another_method": ["In this host HSE06 traps a hole with no defect, about 0.11 eV from its band's edge. So a defect binds one only by as much as its level is deeper than that.", "Some of these results are doubtful; see the notes after them."], "band_gap_eV": {"HSE06": 5.72, "DD-r²SCAN": 6.58, "HISS": 6.58, "r²SCAN": 4.59}, "level_above_valence_band_eV": {"HSE06": 3.15, "DD-r²SCAN": 3.69, "HISS": 3.85, "r²SCAN": 2.43}, "distance_between_the_minima_u½Å": {"HSE06": 2.63, "DD-r²SCAN": 2.67, "HISS": 2.67, "r²SCAN": 2.58}, "longest_move_of_an_atom_Å": {"HSE06": 0.11, "DD-r²SCAN": 0.11, "HISS": 0.11, "r²SCAN": 0.11}, "part_of_each_relaxation_energy_from_ions_beyond_the_cell_eV": 0.28, "states": [{"charge": -2, "net_spin_μB": 1, "structure_in_HSE06": "One C lies on a 4-fold site of O, with 4 Hf at 2.15 to 2.29 Å and 4 O at 2.67 to 2.75 Å. One F lies between the sites, with 3 Hf at 2.12 to 2.62 Å and 6 O at 2.26 to 2.65 Å. Those two atoms are 3.13 Å apart.", "relaxation_energy_eV": {"HSE06": 0.98, "DD-r²SCAN": 1.02, "HISS": 1.05, "r²SCAN": 0.91}, "phonon_energy_meV": {"HSE06": 29, "DD-r²SCAN": 29, "HISS": 30, "r²SCAN": 28}, "Huang_Rhys_factor": {"HSE06": 27.0, "DD-r²SCAN": 28.0, "HISS": 29.0, "r²SCAN": 26.0}}, {"charge": -3, "net_spin_μB": 0, "structure_in_HSE06": "One C lies on a 4-fold site of O, with 4 Hf at 2.10 to 2.16 Å and 1 O at 2.65 Å. One F lies between the sites, with 3 Hf at 2.13 to 2.57 Å and 6 O at 2.27 to 2.67 Å. Those two atoms are 3.19 Å apart.", "relaxation_energy_eV": {"HSE06": 1.0, "DD-r²SCAN": 1.03, "HISS": 1.07, "r²SCAN": 0.94}, "phonon_energy_meV": {"HSE06": 30, "DD-r²SCAN": 30, "HISS": 31, "r²SCAN": 29}, "Huang_Rhys_factor": {"HSE06": 27.0, "DD-r²SCAN": 28.0, "HISS": 29.0, "r²SCAN": 26.0}}], "electron_capture": {"reaction": "C_O–F_i(-2) + e⁻ → C_O–F_i(-3)", "centre": "repulsive", "energy_released_eV": {"HSE06": 2.57, "DD-r²SCAN": 2.89, "HISS": 2.72, "r²SCAN": 2.16}, "Marcus's_barrier_eV": {"HSE06": 0.63, "DD-r²SCAN": 0.85, "HISS": 0.65, "r²SCAN": 0.41}, "emitted_light_eV": {"HSE06": 1.57, "DD-r²SCAN": 1.86, "HISS": 1.65, "r²SCAN": 1.21}, "its_width_at_0_K_eV": {"HSE06": 0.5, "DD-r²SCAN": 0.5, "HISS": 0.51, "r²SCAN": 0.48}, "absorbed_light_that_frees_the_carrier_eV": {"HSE06": 3.55, "DD-r²SCAN": 3.91, "HISS": 3.78, "r²SCAN": 3.07}, "direct_multiphonon_cross_section_at_300_K_cm²": {"HSE06": "under 1e-24", "DD-r²SCAN": "under 1e-24", "HISS": "under 1e-24", "r²SCAN": 5.1e-23}, "in_HSE06": {"coupling_eV_per_u½Å": 0.011, "coupling_taken_at": "C_O–F_i(-3)", "Sommerfeld_factor_at_300_K": 0.00016}}, "hole_capture": {"reaction": "C_O–F_i(-3) + h⁺ → C_O–F_i(-2)", "centre": "attractive", "energy_released_eV": {"HSE06": 3.15, "DD-r²SCAN": 3.69, "HISS": 3.85, "r²SCAN": 2.43}, "barrier_rests_on_an_extended_curve_in": "HSE06, DD-r²SCAN, HISS and r²SCAN", "Marcus's_barrier_eV": {"HSE06": 1.18, "DD-r²SCAN": 1.74, "HISS": 1.83, "r²SCAN": 0.61}, "emitted_light_eV": {"HSE06": 2.17, "DD-r²SCAN": 2.67, "HISS": 2.8, "r²SCAN": 1.51}, "its_width_at_0_K_eV": {"HSE06": 0.49, "DD-r²SCAN": 0.5, "HISS": 0.51, "r²SCAN": 0.47}, "absorbed_light_that_frees_the_carrier_eV": {"HSE06": 4.15, "DD-r²SCAN": 4.72, "HISS": 4.92, "r²SCAN": 3.37}, "doubts_on_the_cross_section": "In HSE06 the capture releases over three times its relaxation energy, where one vibration gives far too little, and other routes usually take over. An attractive centre often captures much faster through its hydrogen-like states.", "direct_multiphonon_cross_section_at_300_K_cm²": {"HSE06": "under 1e-24", "DD-r²SCAN": "under 1e-24", "HISS": "under 1e-24", "r²SCAN": 6.4e-20}, "in_HSE06": {"coupling_eV_per_u½Å": 0.0096, "coupling_taken_at": "C_O–F_i(-2)", "Sommerfeld_factor_at_300_K": 45.0}}, "agreement_between_methods": {"the_level_lies": {"in the gap's upper half": "HSE06, DD-r²SCAN, HISS and r²SCAN"}, "the_lower_barrier_on_the_curves_is": {"the electron's": "HSE06, DD-r²SCAN, HISS and r²SCAN"}, "the_electron's_capture_is": {"inverted": "HSE06, DD-r²SCAN, HISS and r²SCAN"}, "the_hole's_capture_is": {"inverted": "HSE06, DD-r²SCAN, HISS and r²SCAN"}, "range_of_λ_among_the_hybrids_as_percent_of_its_mean": 7}, "atoms_in_HSE06": {"orbital_that_takes_the_carrier": "By Löwdin's projections at x = 0.5 and one k-point, which can make like atoms differ, it has 53% on C1 (mostly p), 11% on Hf6 (mostly d) and 6% on Hf4 (mostly d), and 2% on the half of the atoms that is furthest from the defect.", "bonds_and_near_distances_that_change_most_Å_from_-2_to_-3": ["Hf6–C1 2.289 → 2.162", "Hf2–O7 2.369 → 2.482", "Hf4–C1 2.210 → 2.123", "Hf5–C1 2.222 → 2.146", "Hf6–O8 2.084 → 2.153", "Hf7–O7 2.193 → 2.125"], "columns": "atom | place at x = 0, in Å from the defect's middle | move to x = 1, in Å | moments at x = 0 and 1, in μB | Bader charges likewise", "nearest_atoms": ["C1 | -1.46 -0.54 -0.16 | -0.07 0.02 -0.05 | 0.54 0.00 | -1.63 -2.00", "F1 | 1.46 0.54 0.16 | -0.01 0.00 0.02 | 0.00 0.00 | -0.81 -0.81", "Hf1 | 2.34 0.52 -1.76 | -0.01 -0.01 0.01 | 0.00 0.00 | 2.78 2.77", "Hf2 | -0.87 0.95 1.28 | -0.01 -0.10 -0.04 | 0.03 0.00 | 2.65 2.62", "Hf3 | 1.85 -1.55 0.75 | 0.00 -0.02 0.00 | 0.00 0.00 | 2.78 2.77", "Hf4 | -3.14 -1.60 0.80 | 0.05 0.03 -0.03 | 0.07 0.00 | 2.65 2.61", "Hf5 | -0.50 -2.08 -1.44 | -0.05 0.05 0.06 | 0.03 0.00 | 2.67 2.63", "O1 | 0.52 -0.52 1.93 | 0.01 -0.04 0.02 | 0.01 0.00 | -1.34 -1.34", "Hf6 | -2.71 0.50 -1.78 | 0.05 0.00 0.02 | 0.14 0.00 | 2.68 2.62", "O2 | 3.13 2.07 -0.43 | -0.01 -0.01 0.00 | 0.00 0.00 | -1.39 -1.39", "O3 | 1.37 -1.27 -1.35 | -0.02 0.01 0.02 | 0.00 0.00 | -1.35 -1.35", "O4 | 3.61 -0.55 -0.18 | -0.01 0.00 0.00 | 0.00 0.00 | -1.40 -1.41", "O7 | -2.10 2.04 -0.42 | -0.05 0.09 -0.04 | 0.04 0.00 | -1.40 -1.40", "Hf7 | -3.14 3.53 0.81 | 0.01 -0.01 0.00 | 0.00 0.00 | 2.77 2.77"]}, "curves_in_HSE06": {"columns": "x | Q in u½Å | the cell's energy in eV above its own minimum, of C_O–F_i(-2) | of C_O–F_i(-3). Brackets mark a point that the curve leaves out, as one charge's electrons are changing their state there or before it, and a dash one that wasn't obtained.", "points": ["-1.96 | -5.14 | 2.597 | 5.766", "-1.43 | -3.76 | 1.398 | 4.003", "-0.93 | -2.46 | 0.599 | 2.586", "-0.45 | -1.18 | 0.139 | 1.479", "0.00 | 0.00 | 0.000 | 0.715", "0.25 | 0.66 | 0.043 | 0.406", "0.50 | 1.31 | 0.173 | 0.182", "1.00 | 2.63 | 0.694 | 0.000", "1.44 | 3.78 | 1.436 | 0.144", "1.89 | 4.96 | (2.451) | 0.607", "2.34 | 6.15 | – | 1.408", "2.81 | 7.38 | – | 2.609"]}, "host_crystal": {"primitive_cell_Å": ["5.1136 0.0000 -0.0068", "0.0000 5.1816 0.0000", "-0.8647 0.0000 5.2237"], "supercell_matrix": [[-1, 2, -1], [1, 2, 1], [2, -1, -1]], "nearest_image_Å": 12.4, "means_over_directions_in_r²SCAN": {"optical_permittivity": 4.55, "static_permittivity": 17.6, "mean_longitudinal_optical_phonon_meV": 83}, "masses_of_one_band_and_valley_in_HSE06": {"electron": {"density_of_states": 1.6, "harmonic_mean": 1.3}, "hole": {"density_of_states": 3.1, "harmonic_mean": 2.7}}}, "notes_on_the_results": {"notes_with_values_in_HSE06_unless_they_name_another_method": ["C_O–F_i(-2) is never the lowest charge (a negative U), by at least 0.62 eV: -1 and -3 are equal at 3.77 eV from the valence band's edge.", "In the search for starts this pair at -3 lay above its separated parts at every Fermi level, so there it isn't bound, and would last only while they can't move."]}, "run_times": ["HSE06 relaxation and search for lower electronic states in our DFT code, 3 runs (145 atoms): 35 to 43 s each on one H100.", "HSE06 in our DFT code: both charges' relaxations, the points of both curves, and the searches for lower electronic states (145 atoms): 300 s on one H100.", "HSE06 relaxation of the perfect supercell, and band edges in the primitive cell, in our DFT code (144 atoms): 19 s on one H200.", "HSE06 electron–phonon couplings with the band edges in our DFT code (145 atoms): 174 s on one H100.", "DD-r²SCAN in our DFT code: both charges' relaxations, the points of both curves, and the searches for lower electronic states (145 atoms): 399 s on one H100.", "DD-r²SCAN relaxation of the perfect supercell, and band edges in the primitive cell, in our DFT code (144 atoms): 26 s on one H200.", "HISS in our DFT code: both charges' relaxations, the points of both curves, and the searches for lower electronic states (145 atoms): 359 s on one H100.", "HISS relaxation of the perfect supercell, and band edges in the primitive cell, in our DFT code (144 atoms): 49 s on one H200.", "r²SCAN in our DFT code: both charges' relaxations, the points of both curves, and the searches for lower electronic states (145 atoms): 1,720 s on 32 vCPUs (AMD EPYC 9755).", "r²SCAN relaxation of the perfect supercell, and band edges in the primitive cell, in our DFT code (144 atoms): 21 s on 32 vCPUs (AMD EPYC)."]}